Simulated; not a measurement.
{"formula": "K3Cr2P3S12", "space_group": "P2_1/c", "property": "relaxed structure and ground state", "method": {"name": "BLYP", "program": "dft", "in_general": "The crystal is relaxed with density functional theory in a plane-wave PAW code, using BLYP, a GGA functional, with spin. DFT starts from a learned potential's guess (PET-MAD or PET-OMat) where that lies near the starting structure, and from the starting structure too where the guess goes far. A few collinear magnetic orders are tried wherever a moment survives, and the relaxation keeps the starting symmetry unless such an order lowers it. All this is at 0 K, for perfectly ordered crystals, without zero-point energy, spin–orbit coupling, a Hubbard U or long-range dispersion forces."}, "caution": "Some of these results are doubtful; see the notes after them.", "values": {"volume_Å3_per_atom": 31.57, "density_g_per_cm3": 1.84, "formation_energy_eV_per_atom": -0.758, "band_gap_eV": 1.63, "least_direct_gap_eV": 1.63, "magnetic_order": "antiferromagnetic", "net_spin_moment_μB_per_formula_unit": 0.0, "largest_atomic_spin_moment_μB": 2.67}, "structure": {"cell": {"a": 10.333, "b": 13.253, "c": 20.045, "beta": 113.08}, "sites": [["K", "4e", 0.2463, 0.0987, 0.2282], ["K", "4e", 0.2608, 0.0652, 0.5395], ["K", "4e", 0.2869, 0.0835, 0.8514], ["Cr", "4e", 0.2337, 0.7477, 0.8015], ["Cr", "4e", 0.2307, 0.7331, 0.6148], ["P", "4e", 0.0223, 0.1773, 0.3454], ["P", "4e", 0.2358, 0.7354, 0.4587], ["P", "4e", 0.4853, 0.6596, 0.7613], ["S", "4e", 0.0756, 0.6764, 0.6794], ["S", "4e", 0.0643, 0.625, 0.0834], ["S", "4e", 0.0687, 0.611, 0.2571], ["S", "4e", 0.1166, 0.6724, 0.8731], ["S", "4e", 0.1204, 0.6445, 0.4993], ["S", "4e", 0.2342, 0.1785, 0.3865], ["S", "4e", 0.3028, 0.1626, 0.698], ["S", "4e", 0.3571, 0.6578, 0.4131], ["S", "4e", 0.393, 0.5891, 0.66], ["S", "4e", 0.3592, 0.6841, 0.0515], ["S", "4e", 0.3862, 0.6952, 0.2363], ["S", "4e", 0.3999, 0.6038, 0.8324]], "relaxed_in": "BLYP", "starting_structure": "a measured one from the Crystallography Open Database", "before_relaxation": {"space_group": "P2_1/c", "cell": {"a": 9.733, "b": 12.061, "c": 19.311, "beta": 112.65}, "sites": [["K", "4e", 0.2, 0.1284, 0.203], ["K", "4e", 0.279, 0.0841, 0.551], ["K", "4e", 0.29, 0.1001, 0.886], ["Cr", "4e", 0.218, 0.7272, 0.781], ["Cr", "4e", 0.2227, 0.7207, 0.6046], ["P", "4e", 0.027, 0.1618, 0.354], ["P", "4e", 0.244, 0.7408, 0.462], ["P", "4e", 0.487, 0.6349, 0.746], ["S", "4e", 0.064, 0.6675, 0.665], ["S", "4e", 0.071, 0.628, 0.067], ["S", "4e", 0.091, 0.607, 0.253], ["S", "4e", 0.103, 0.668, 0.876], ["S", "4e", 0.115, 0.609, 0.474], ["S", "4e", 0.247, 0.1703, 0.387], ["S", "4e", 0.286, 0.123, 0.722], ["S", "4e", 0.358, 0.684, 0.399], ["S", "4e", 0.381, 0.56, 0.64], ["S", "4e", 0.383, 0.679, 0.062], ["S", "4e", 0.395, 0.703, 0.233], ["S", "4e", 0.411, 0.582, 0.832]]}}, "measured": ["The calculation began from the structure of COD 1525826 (Coste et al., Journal of Solid State Chemistry 162, 195, 2001)."], "notes_on_the_results": {"notes": ["Relaxed K₃Cr₂P₃S₁₂: space group P2_1/c, 80 atoms in the primitive cell, 31.57 Å³ per atom, 1.84 g/cm³", "Neighbours: K1 and K3 have 6 S at 3.31 to 3.80 Å [more S from 4.00 Å]. K2 has 6 S at 3.30 to 3.56 Å. Cr1 and Cr2 have 6 S at 2.43 to 2.54 Å [CrS₆ octahedron, angles 81 to 101°]. P1, P2 and P3 have 4 S at 2.01 to 2.15 Å. S1 and S11 have 1 P at 2.14 to 2.15 Å, 2 Cr at 2.52 to 2.54 Å and 1 K at 3.76 to 3.80 Å. S2, S3, S9 and S12 have 1 P at 2.08 to 2.09 Å, 1 Cr at 2.45 to 2.48 Å (P–S–Cr 90 to 91°) and 2 K at 3.39 to 3.56 Å. S4 and S5 have 1 P at 2.07 Å and 1 Cr at 2.43 to 2.44 Å (P–S–Cr 88 to 89°). S6 and S7 have 1 P at 2.01 to 2.02 Å and 3 K at 3.30 to 3.39 Å. S8 and S10 have 1 P at 2.09 Å, 1 Cr at 2.43 to 2.44 Å (P–S–Cr 88°) and 1 K at 3.40 to 3.44 Å. The shortest Cr–Cr distance is 3.73 Å and K–P 3.98 Å.", "DFT ends in this structure both from the starting structure and from a learned potential's guess.", "Formation energy: −0.758 eV per atom, from bcc K (space group Im-3m), antiferromagnetic bcc Cr (space group Im-3m), black P (space group Cmce; measured enthalpies usually start from red P or else from white P, which lies higher) and orthorhombic S₈ (space group Fddd).", "Magnetism: antiferromagnetic, with no net moment. Spins are parallel out to 3.73 Å, and opposed in all of the Cr1–Cr2 pairs at 6.30 Å and in none of the Cr1–Cr1 pairs at 7.98 Å. The spins form (1 1 −1) layers 1.5 to 2.7 Å apart, two up and two down. The moments within atomic spheres, whose radii are about 0.4 of each atom's shortest bond and so grow with it, are Cr1 ±2.66, Cr2 ±2.67, S1 ±0.03, S11 ±0.03 μB.", "This is the lowest state found from 49 collinear starts. On the structure relaxed from parallel spins, rougher runs with fewer k-points give the states these energies in meV per Cr, by the share of pairs that are opposed: none of Cr1–Cr2 at 3.73 Å, all at 6.30 Å, all of Cr1–Cr1 at 7.98 Å and none of Cr1–Cr2 at 8.22 Å, −5.8; none of Cr1–Cr2 at 3.73 Å, all at 6.30 Å, none of Cr1–Cr1 at 7.98 Å and all of Cr1–Cr2 at 8.22 Å, −5.8; this order (none of Cr1–Cr2 at 3.73 Å, all at 6.30 Å, none of Cr1–Cr1 at 7.98 Å and none of Cr1–Cr2 at 8.22 Å), −5.8; parallel, 0; all of Cr1–Cr2 at 3.73 Å, all at 6.30 Å, none of Cr1–Cr1 at 7.98 Å and none of Cr1–Cr2 at 8.22 Å, +0.9. With the full k-points, and relaxed only where that promised a gain, this state lies 5.2 meV per Cr below parallel spins. Relaxing this order promised next to no gain, so its structure is the one to which the parallel start relaxed. The order that is lowest in the list has no final run to set against this one, so the pattern of the opposed spins is in doubt. The list leaves out further states, from −5.8 up.", "Band gap (BLYP): 1.63 eV, direct, at Γ. The valence bands are as high at the zone-boundary point k = (0.5, 0, 0), to within 0.01 eV. Here k is in the reciprocal axes of the conventional cell."], "on_the_method": {"caveats": ["Relaxing this order promised next to no gain, so its structure is the one to which the parallel start relaxed. The order that is lowest in the list has no final run to set against this one, so the pattern of the opposed spins is in doubt."]}}, "run_times": {"this_calculation": ["The learned potential PET-OMat, first guess at the structure, which DFT may not use (80 atoms): 22 s on 4 vCPUs (AMD EPYC).", "BLYP single point, 54 runs: from 12 s (80 atoms, 4 k-points, light settings) to 1.9 min (80 atoms, 16 k-points, spin-polarised) on 16 vCPUs (AMD EPYC), summing to 27 min.", "BLYP relaxation, 3 runs (80 atoms, spin-polarised): from 26 s (4 k-points, 2 steps) to 81 s (4 k-points, 9 steps) on 16 vCPUs (AMD EPYC), summing to 3.0 min.", "BLYP single point with band energies, 2 runs (80 atoms, 16 k-points, spin-polarised): 3.5 min (bands at 21 k-points) and 5.4 min (bands at 26 k-points) on 16 vCPUs (AMD EPYC).", "Together these used 10 vCPU-hours."]}}